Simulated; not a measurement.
{"formula": "Zn2GaPN4", "space_group": "I-4", "property": "point defect", "of": {"defect": "Mn on Zn's site", "site": ["Zn", "2a", 0, 0, 0]}, "method": {"name": "r²SCAN supercell at one k-point, searched from several starting structures in PBEsol, relaxed in VASP, given its energies by single points in our DFT code, corrected for its size, and set against HSE06's band edges", "program": "VASP 6.6.1 for the supercells' structures, with our DFT code for their energies, our DFT code for the band edges and the permittivity, and pydefect 0.10.1 for the correction", "known_error": "Twenty-nine levels of Ti to Cu, nearly all in tetrahedral semiconductors, were 0.2 eV from measured ones on average, but both in gaps of over 3.5 eV were 0.8 too high; formation energies were 0.5 eV off for Schottky and Frenkel pairs, nearly all in halides, and a like calculation of neutral oxygen vacancies was 0.8 eV off. All those tests but the oxygen vacancies' had VASP's energies for the supercells, and not our DFT code's. The cells weren't relaxed again in our DFT code, which would usually change the energies only slightly. A capture's relaxation and emission peak are more sensitive to that."}, "notes": ["The remaining notes are on the crystal's structure and ground state.", "The gap in r²SCAN is typically 20 to 30% too narrow, by our tests."], "caution": "Some of these results are doubtful; see the notes after them.", "values": {"host_band_gap_eV": 3.88, "stable_charges": [3, 2, 1, 0], "transition_levels": [{"charges": "+3/+2", "above_valence_band_eV": 0.07, "below_conduction_band_eV": 3.81}, {"charges": "+2/+1", "above_valence_band_eV": 0.45, "below_conduction_band_eV": 3.43}, {"charges": "+1/0", "above_valence_band_eV": 1.02, "below_conduction_band_eV": 2.86}], "formation_energy_with_fermi_level_at_valence_band_top_eV": {"+3": -1.06, "+2": -0.99, "+1": -0.54, "0": 0.48}, "formation_energy_with_fermi_level_in_mid_gap_eV": 0.48, "growth_for_these_energies": {"chemical_potentials_from_elements_at_0_K_eV": {"Mn": -0.48, "Zn": 0.0}, "in_equilibrium_with": ["elemental Zn", "solid GaN from the Materials Project", "solid Mn₂P (structure by analogy)", "solid Zn₃P₂ from the Materials Project"]}, "unpaired_electrons": {"+3": 2, "+2": 3, "+1": 4, "0": 5}, "capture_of_a_carrier": {"charge_before": 1, "captures": "electron", "zero_phonon_line_eV": 2.86, "relaxation_energy_eV": 0.55, "mean_phonon_energy_meV": 82, "huang_rhys_factor": null, "classical_barrier_to_nonradiative_capture_eV": null, "emission_peak_if_radiative_eV": 2.31, "emission_width_at_300_K_eV": 0.52}}, "structure": {"cell": {"a": 4.471, "c": 8.479}, "sites": [["Zn", "2a", 0, 0, 0], ["Zn", "2c", 0, 0.5, 0.25], ["Ga", "2b", 0, 0, 0.5], ["P", "2d", 0, 0.5, 0.75], ["N", "8g", 0.2047, 0.7216, 0.6363]], "relaxed_in": "r²SCAN", "starting_structure": "a calculated one from the Alexandria database"}, "ground_state": {"method": "r²SCAN", "program": "our DFT code", "energy_above_hull_meV_per_atom": 12, "magnetic_order": "none"}, "notes_on_the_results": {"notes": ["Charges from +3 to −1 were calculated, in a supercell of 80 atoms whose images lie 9.6 Å apart. There, at one mean-value k-point, away from Γ, VASP relaxed 24 defect structures with PBEsol, and then, with r²SCAN, the best at each charge that the defect held. A relaxation stops, often at its first step in the second functional, once it is predicted to gain under 4 meV more in the first or 8 meV in the second, and that gain is counted. One that runs out of steps may have up to 50 meV left. The size correction (after Kumagai and Oba) uses a static permittivity of 9.9 to 10.0 by axis. Of two sites it is on the one that is lowest at a charge of +3, by 0.40 eV in PBEsol. Its other charges were started only there, and on another site its levels may differ.", "Aligned by the mean electrostatic potential, HSE06's valence-band top lies 0.68 eV below r²SCAN's, and its conduction-band bottom 0.31 eV above r²SCAN's, whose gap is 2.89 eV with the supercell's settings. Unless it is said below, a deep level stays put while those edges move, so its depth changes by that edge's shift.", "The formation energies and levels are from single points in our DFT code with r²SCAN, at the same k-point, on the structures that VASP relaxed: the perfect cell's and the defect's at charges of +3, +2, +1 and 0. The elements' energies are our DFT code's too, as the chemical potentials are. The structures, the spins, the orbitals that decide which states count and the relaxation that follows a capture are VASP's. So are r²SCAN's own gap and band edges above. Any other structure's energy is VASP's, plus the two codes' difference at the nearest of those charges.", "At a charge of +3, with two unpaired electrons and 86% of the atoms' spin on one Mn, it has 4 N at 1.84 Å, where Zn had 4 N at 2.02 Å. At a charge of +2, with three unpaired electrons and 89% of the atoms' spin on one Mn, it has 4 N at 1.90 to 1.94 Å, where Zn had 4 N at 2.02 Å. At a charge of +1, with four unpaired electrons and 96% of the atoms' spin on one Mn, it has 4 N at 1.99 Å, where Zn had 4 N at 2.02 Å. At a charge of 0, with five unpaired electrons and 94% of the atoms' spin on one Mn, it has 4 N at 2.06 Å, where Zn had 4 N at 2.02 Å.", "By these energies the crystal can't form from N₂ at 1000 K and 1 bar (−1.03 eV for N), so the growth that needs the least of that gas is taken, whether or not it is the best.", "At a charge of +1 the defect can capture an electron from the conduction-band bottom, which frees 2.86 eV. The atoms then move, by 1.2 amu^½ Å in mass-weighted distance, and give 0.55 eV to phonons, so the emission peaks at 2.31 eV. Of that relaxation, 0.18 eV is the correction for the cell's size, mostly for the ions' polarisation beyond it. The motion and its forces are only those within the cell. By the forces that set off that motion, the phonons' mean energy is 82 meV. That makes the band 0.50 eV wide at half its height in the cold, and 0.52 eV at 300 K. The classical barrier to capture and the Huang–Rhys factor are too sensitive to the small forces that were left on the initial structure to be given. Any error in HSE06's gap passes into these energies. Stiff modes rule the phonons' mean energy, so a Huang–Rhys factor made from it would be a lower bound. This isn't the light of a transition within Mn's own d or f shells, which wasn't calculated. In our tests in GaN, this method's emission peaks were 0.15 to 0.9 eV too low.", "Where Mn has a partly filled d or f shell, its levels are less sure, since r²SCAN misplaces such a shell. That near the valence-band top, and at so high a charge, (+3/+2) may not lie in the gap at all, given the error of the correction for the cell's size.", "With the Fermi level less than 0.54 eV above the valence-band top its energy is below zero, so it would form until it had pushed the Fermi level back.", "The size correction reaches 1.9 eV, so the energy at a charge of +3 is less sure. The level (+3/+2) lies inside r²SCAN's own valence band, and would leave the gap if it moved with that edge to HSE06's. The level (+2/+1) lies inside r²SCAN's own valence band, and would leave the gap if it moved with that edge to HSE06's. Only the nearest neighbours are listed, so longer bonds may be left out. HSE06 often makes so wide a gap too narrow, by a few tenths of an eV or, in the widest, by over 2 eV, so levels may lie further from one edge or both than is given, and one just inside the true gap may be missed. The edges' error also passes into the formation energies of charged states, and of those with a shallow or localised carrier.", "The remaining notes are on the crystal's structure and ground state.", "The crystal lies 12 meV per atom above another structure of this formula, one from our own calculations in space group Pc."]}, "run_times": {"this_property": ["Our DFT code, r²SCAN single point, 6 runs: from 6 s (8 atoms, 5×5×5 k-mesh) to 1.7 min (80 atoms, 1 k-point, spin-polarised, charged cell) on 4 vCPUs, summing to 6.6 min.", "Our DFT code, HSE06 single point with band energies (8 atoms, 5×5×5 k-mesh, bands at 3 k-points): 32 s on 16 vCPUs (AMD EPYC).", "Our DFT code, r²SCAN single point with band energies (8 atoms, 245 k-points, bands at 4 k-points): 9 s on 4 vCPUs (AMD EPYC).", "Our DFT code, r²SCAN DFPT Γ-point phonons, permittivity and Born charges with their ground state (8 atoms, 5×5×5 k-mesh, further k-points of its own for the field's response): 9 s on 16 vCPUs (AMD EPYC).", "pydefect, finite-size charge corrections, 25 runs: 2 to 3 s each on 4 vCPUs, summing to 59 s.", "Its runs, timed or not, include those on the perfect crystal, and any on an element, but not those behind its hull of competing phases."]}}